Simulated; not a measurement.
{"subject": "Segregation of F to the coincidence interface of Ir(111) with two sheets of graphene", "series": ["Guests at the coincidence interface of Ir(111) with two sheets of graphene, in which the guest changes", "F at the interfaces of Ir (fcc), in which the other material or the faces that meet changes"], "method": "Plane-wave PAW r²SCAN+rVV10, at a cutoff of 570 eV, with no spin–orbit coupling, zero-point energy or entropy. The periodic cell has 142 sites and one guest for every 0.83 nm² of the interface, 9.8 Å from its images. Its size is fixed, and its second interface, whose atoms are held, is 14.4 Å away across the Ir. The learned potential PET-MAD proposed forms at the interface from 68 starts. r²SCAN+rVV10 relaxed 10 of those forms, mostly the likeliest to be lowest. The perfect crystal, in a cell of 108 sites, was searched likewise. The starts had the guest both on sites and in holes, and an atom that it replaces goes to the perfect crystal. A guest beside a vacancy wasn't tried, and a large one may lie lower there. Nor was it tried on the sites of the C or inside that, where it may lie lower. Relaxations ran to 0.015 eV/Å, looser than the program's default, on 6 k-points with a Gaussian smearing of 0.25 eV. Each energy is a single point on 36 k-points, at a smearing of 0.15 eV, with a search for lower electronic states, extrapolated to no smearing. In those the program solves a few k-points and interpolates to the rest, which isn't its default, and the search's trials take a coarser mesh. The other cells' meshes are about as dense. The other methods are such single points on r²SCAN+rVV10's lowest structures, scaled to their own volume of Ir: rev-vdW-DF2 (510 eV, lengths × 1.0068) and RPBE+D4 (510 eV, lengths × 0.9969). Neighbours are an element's atoms up to 1.25 times as far as its nearest. A segregation energy is a form's energy less that of the guest's lowest form in the perfect crystal, so a negative one means that the interface binds it. Whether the guest would dissolve or precipitate isn't tested.", "known_errors": "In our tests on 6 cases at interfaces, twice the area moved the lowest segregation energy by 0.04 eV on average (8% of the mean size, and at most 0.11 eV), and the change in the work of separation by 0.07 eV on average (8% of the mean size, and at most 0.18 eV). Harder searches on other potentials found a form over 0.05 eV lower, in the bulk or at the interface, in none of 20 random cases, and on the faces in 4 of 20. None of those tests had a compound wire or SiO2. ", "lab_check": "Too few measurements could be compared to pass or fail our segregation energies at interfaces. Against the only one, a loosely measured enthalpy at Al's interface with Al₂O₃, r²SCAN bound the guest too weakly, by 57% of the measured size.", "clean_interface": {"method": "r²SCAN+rVV10", "surface_cells_of_wire_and_partner": [13, 16], "angle_between_their_shortest_lattice_vectors_deg": 13.9, "wire_strain_percent": 0, "partner_principal_strains_percent": [-0.5, -0.5], "wire_thickness_A": 14.4, "partner_thickness_A": 6.8, "wire_atoms_in_a_full_layer": 13, "wire_atoms_added_at_the_interface": 0, "wires_outer_layers": [{"atoms": 13, "spacing_from_the_partners_first_layer_A": 3.46}], "pairs_across_the_interface": {"Ir-C": {"shortest_A": 3.44}}, "work_of_separation_J_m2": 0.58, "work_of_parting_one_layer_within_the_wire_J_m2": 6.01, "found_by": "learned potentials' searches over translations and the number of the wire's atoms, with the lowest forms relaxed in r²SCAN+rVV10. The orientation and termination were chosen, and the interface was kept sharp."}, "in_the_perfect_crystal": [{"form": "in place of Ir", "r²SCAN+rVV10": {"site_without_the_guest": {"neighbours": "12 Ir at a mean 2.71 Å", "Voronoi_volume_A3": 14.1}, "guest_off_that_site_A": 0.5, "guest_to_neighbours_A": {"Ir": [2.36, 2.37, 2.37, 2.77, 2.77, 2.77, 2.77, 2.77, 2.77]}, "guest_Voronoi_volume_A3": 14.1, "largest_move_of_the_host_A": 0.05, "guest_Bader_charge_e": -0.66}}], "at_the_interface": [{"form": "interstitial, 0.3 Å from the plane", "such_places_per_nm2": 3.63, "r²SCAN+rVV10": {"nearest_site_of_the_clean_cell_A": 2.11, "guest_to_neighbours_A": {"Ir": [2.19, 2.21, 2.26], "C": [2.5, 2.52, 2.61, 2.65, 2.74, 2.76]}, "guest_Voronoi_volume_A3": 14.8, "largest_move_of_the_host_A": 0.24, "guest_Bader_charge_e": -0.65, "segregation_energy_eV": -3.65}}, {"form": "interstitial, 0.3 Å from the plane", "such_places_per_nm2": 3.63, "r²SCAN+rVV10": {"nearest_site_of_the_clean_cell_A": 2.09, "guest_to_neighbours_A": {"Ir": [2.17, 2.23, 2.26], "C": [2.38, 2.5, 2.61, 2.82, 2.92]}, "guest_Voronoi_volume_A3": 15.0, "largest_move_of_the_host_A": 0.26, "guest_Bader_charge_e": -0.65, "segregation_energy_eV": -3.64}}, {"form": "interstitial, 0.3 Å from the plane", "such_places_per_nm2": 1.21, "r²SCAN+rVV10": {"nearest_site_of_the_clean_cell_A": 2.05, "guest_to_neighbours_A": {"Ir": [2.22, 2.22, 2.23], "C": [2.31, 2.63, 2.65, 2.66]}, "guest_Voronoi_volume_A3": 15.2, "largest_move_of_the_host_A": 0.27, "guest_Bader_charge_e": -0.65, "segregation_energy_eV": -3.64}}, {"form": "interstitial, 0.3 Å from the plane", "such_places_per_nm2": 3.63, "r²SCAN+rVV10": {"nearest_site_of_the_clean_cell_A": 2.11, "guest_to_neighbours_A": {"Ir": [2.19, 2.22, 2.25], "C": [2.37, 2.44, 2.71, 2.86, 2.93]}, "guest_Voronoi_volume_A3": 15.1, "largest_move_of_the_host_A": 0.29, "guest_Bader_charge_e": -0.65, "segregation_energy_eV": -3.62}}, {"form": "interstitial, 0.3 Å from the plane", "such_places_per_nm2": 3.63, "r²SCAN+rVV10": {"nearest_site_of_the_clean_cell_A": 2.05, "guest_to_neighbours_A": {"Ir": [2.17, 2.2, 2.29], "C": [2.37, 2.48, 2.62, 2.84]}, "guest_Voronoi_volume_A3": 15.0, "largest_move_of_the_host_A": 0.33, "guest_Bader_charge_e": -0.65, "segregation_energy_eV": -3.58}}, {"form": "interstitial, on the plane", "such_places_per_nm2": 3.63, "r²SCAN+rVV10": {"nearest_site_of_the_clean_cell_A": 1.76, "guest_to_neighbours_A": {"Ir": [1.89], "C": [2.37, 2.38, 2.46, 2.48, 2.56, 2.57]}, "guest_Voronoi_volume_A3": 16.7, "largest_move_of_the_host_A": 0.33, "guest_Bader_charge_e": -0.63, "segregation_energy_eV": -3.47}}], "lowest_form": {"segregation_energy_eV": {"r²SCAN+rVV10": -3.65, "rev-vdW-DF2": -3.41, "RPBE+D4": -3.98}, "agreement": "The methods agree on the sign. In r²SCAN+rVV10, rev-vdW-DF2 and RPBE+D4 the interface binds the guest. They span 0.57 eV, or 14% of the largest."}, "cohesion": {"method": "The cell is parted between its two materials by 13 Å of vacuum, with a dipole correction, and relaxed. The change in the work of separation is the guest's energy on the faces less that in its lowest form at the interface (Rice and Wang's measure), so a positive one strengthens it and a negative one embrittles it. This is ideal brittle parting, with no plasticity, and it matters only as far as the guest gathers there. r²SCAN+rVV10 relaxed 4 of the potential's forms on the faces. The two materials stay joined at the cell's second interface.", "lab_check": "This sort missed its lab check, of the sign of a guest's effect on adhesion. With the guest in the lowest form that counted on either face, r²SCAN (in some cases r²SCAN+rVV10) had the right sign in 12 of 13 cases where it lowers a measured adhesion, and in 6 of 11 where it raises one (3 of 11 before we found values on oxides' faces unsound, and stopped counting them). With the guest kept on the wire's face those were 9 of 13 and 9 of 11. Most of the measurements are loose, and a bare face can be far more reactive than a real one.", "with_the_guest_on_the_face_of_the_wire": {"form": "added, 2.0 Å beyond the outermost plane of the face of Ir", "r²SCAN+rVV10": {"guest_to_neighbours_A": {"Ir": [1.94]}, "largest_move_of_the_host_A": 0.08, "guest_Bader_charge_e": -0.59, "change_in_work_function_eV": 0.42, "segregation_energy_eV": -4.45}, "change_in_work_of_separation_eV_per_guest": {"r²SCAN+rVV10": -0.79, "rev-vdW-DF2": -0.8, "RPBE+D4": -1.15}, "at_this_coverage": {"r²SCAN+rVV10": {"J_m2": -0.15, "percent_of_the_clean_work": -26.4}}, "agreement": "The methods agree on the sign. In r²SCAN+rVV10, rev-vdW-DF2 and RPBE+D4 it lowers the work of separation of the interface. They span 0.36 eV, or 31% of the largest."}, "with_the_guest_on_the_face_of_the_other_material": {"form": "added, 1.9 Å beyond the outermost plane of the face of C", "r²SCAN+rVV10": {"guest_to_neighbours_A": {"C": [1.52]}, "largest_move_of_the_host_A": 0.45, "guest_Bader_charge_e": -0.59, "change_in_work_function_eV": 0.93, "segregation_energy_eV": -2.5}, "change_in_work_of_separation_eV_per_guest": {"r²SCAN+rVV10": 1.15, "rev-vdW-DF2": 0.94, "RPBE+D4": 0.67}, "at_this_coverage": {"r²SCAN+rVV10": {"J_m2": 0.22, "percent_of_the_clean_work": 38.4}}, "agreement": "The methods agree on the sign. In r²SCAN+rVV10, rev-vdW-DF2 and RPBE+D4 it raises the work of this parting, which isn't the easiest. They span 0.48 eV, or 42% of the largest."}}, "structure": {"about": "The lowest form at the interface, relaxed in r²SCAN+rVV10, in Å, from the guest outwards. The interface is normal to z.", "cell": [[9.488, 2.348, 0.0], [-6.777, 7.043, 0.0], [0.0, 0.0, 21.22]], "atoms": "F 0.00 0.00 0.00; Ir 1.40 0.77 -1.50; Ir -1.43 0.76 -1.50; Ir -0.01 -1.69 -1.50; C 0.38 -1.06 2.23; C -0.98 -0.67 2.23; C 1.40 -0.08 2.20; C -1.32 0.70 2.19; C 1.06 1.29 2.18; C -0.30 1.68 2.17; C 0.71 -2.43 2.15; C -1.99 -1.65 2.13; Ir -0.02 3.10 -1.48; C 2.75 -0.47 2.11; Ir 2.72 -1.63 -1.47; Ir -2.74 -1.64 -1.47; C -2.67 1.09 2.11; C 2.07 2.27 2.11; C -0.64 3.05 2.09; Ir -0.01 1.51 -3.66; Ir 1.34 -0.84 -3.66; Ir -1.37 -0.84 -3.66; C -0.30 -3.41 2.12; C -1.66 -3.02 2.10; C 2.07 -2.82 2.10; C -3.35 -1.25 2.07; C 3.09 -1.84 2.07; C -3.69 0.11 2.08; C 3.76 0.51 2.06; Ir 2.71 3.09 -1.47; Ir -2.73 3.08 -1.47; Ir 4.06 0.73 -1.47; C -3.01 2.46 2.07; Ir -4.09 0.73 -1.47; C 3.43 1.88 2.07; Ir 1.35 -3.98 -1.47; Ir -1.37 -3.98 -1.47; C -2.00 3.44 2.06; C 1.73 3.64 2.09; C 0.38 4.03 2.07; Ir 2.68 1.50 -3.61; Ir -2.71 1.50 -3.61; Ir -0.01 -3.17 -3.61; C -0.01 0.33 5.35; C 4.44 -2.23 2.04; C -5.05 0.51 2.06; Ir 1.34 3.86 -3.64; Ir -1.37 3.86 -3.64; C -1.03 -0.64 5.34; C 1.34 -0.06 5.33; C 5.12 0.11 2.04; Ir 4.06 -0.84 -3.64; Ir -4.08 -0.84 -3.64; Ir 2.70 -3.19 -3.64; Ir -2.73 -3.19 -3.64; C -4.37 2.85 2.07; C -0.35 1.70 5.34; C -0.69 -2.01 5.35; C 1.68 -1.43 5.32; Ir 5.41 -1.62 -1.46; Ir -0.01 -0.06 -5.85; C -2.38 -0.25 5.35; C 2.36 0.92 5.32; C 0.67 -2.41 5.34; C 5.46 -1.26 2.03; C -1.71 2.10 5.35; C 0.67 2.68 5.35; C -5.38 1.88 2.07; C -2.72 1.12 5.34; C 2.02 2.29 5.34; C -1.71 -2.99 5.34; C 3.04 -1.82 5.31; Ir 1.35 2.29 -5.84; Ir -1.37 2.29 -5.84; Ir 2.70 -0.05 -5.84; C -3.40 -1.23 5.33; Ir -2.73 -0.05 -5.84; Ir 1.34 -2.41 -5.84; Ir -1.37 -2.41 -5.84; C 3.72 0.53 5.31; C 1.01 -3.77 5.35; C -3.06 -2.60 5.32; C -2.04 3.47 5.33; C 0.33 4.05 5.34; Ir -5.43 1.51 -3.65; C 4.05 -0.84 5.30; C -4.08 1.51 5.35; C -1.37 -4.36 5.35; C 3.38 -3.19 5.32; C -4.76 -0.84 5.32; C 6.82 -1.65 2.05; C -5.10 0.53 5.34; C -6.74 2.27 2.08; Ir -4.09 2.30 -5.85; Ir 4.05 -2.40 -5.84; C -4.42 2.88 5.34; C 5.41 -1.23 5.31; Ir 5.41 -0.06 -5.84; Ir -5.43 -0.05 -5.85; Ir 1.34 0.73 -8.06; Ir -1.37 0.73 -8.06; Ir -0.01 -1.62 -8.06; C 5.75 -2.60 5.32; C -6.45 0.92 5.35; Ir -0.01 3.07 -8.06; Ir 2.70 -1.62 -8.06; Ir -2.72 -1.62 -8.06; Ir -0.01 -0.06 8.80; C -6.79 2.29 5.36; Ir 2.70 3.07 -8.07; Ir -2.72 3.08 -8.06; Ir 4.05 0.73 -8.06; Ir -4.07 0.73 -8.07; Ir -1.37 -3.97 -8.06; Ir 1.34 -3.96 -8.07; Ir 1.35 2.29 8.80; Ir -1.37 2.29 8.80; Ir 2.70 -0.06 8.80; Ir -2.72 -0.06 8.80; Ir 1.34 -2.40 8.80; Ir -1.37 -2.41 8.80; Ir -6.79 2.29 -5.84; Ir 6.77 -2.40 -5.84; Ir 5.41 -1.62 -8.06; Ir -4.08 2.29 8.80; Ir 4.05 -2.40 8.80; Ir 5.41 -0.06 8.80; Ir -5.43 -0.06 8.80; Ir -0.01 1.51 -10.26; Ir 1.34 -0.84 -10.26; Ir -1.37 -0.84 -10.26; Ir 2.70 1.51 -10.25; Ir -2.73 1.51 -10.25; Ir -0.01 -3.19 -10.25; Ir 1.34 3.86 -10.26; Ir -1.37 3.86 -10.26; Ir 4.05 -0.84 -10.26; Ir -4.08 -0.84 -10.26; Ir 2.70 -3.19 -10.26; Ir -2.72 -3.19 -10.26; Ir -6.79 2.29 8.80; Ir 6.76 -2.41 8.80; Ir -5.44 1.51 -10.26"}, "run_times": ["r²SCAN+rVV10 stresses of the perfect crystal, for its lattice, in the DFT code (1 atoms): 8 s on 16 vCPUs (AMD EPYC).", "relaxations with the learned potential PET-MAD, which propose the guest's sites, 4 runs (108 to 142 atoms): 88 to 383 s each on 16 vCPUs (AMD EPYC, Intel Xeon).", "r²SCAN+rVV10 relaxation, 17 runs (108 to 143 atoms): 337 to 3,316 s each on 8 vCPUs (AMD EPYC, Intel Xeon).", "r²SCAN+rVV10 single point, with a search for lower electronic states, in the DFT code, 11 runs (108 to 143 atoms): 419 to 3,164 s each on 16 vCPUs (AMD EPYC, Intel Xeon).", "rev-vdW-DF2 stresses of the perfect crystal, for its lattice, in the DFT code (1 atoms): 9 s on 16 vCPUs (AMD EPYC).", "rev-vdW-DF2 single point, with a search for lower electronic states, in the DFT code, 5 runs (108 to 143 atoms): 202 to 801 s each on 16 vCPUs (AMD EPYC, Intel Xeon).", "RPBE+D4 stresses of the perfect crystal, for its lattice, in the DFT code (1 atoms): 8 s on 16 vCPUs (AMD EPYC).", "RPBE+D4 single point, with a search for lower electronic states, in the DFT code, 5 runs (108 to 143 atoms): 161 to 1,540 s each on 16 vCPUs (AMD EPYC, Intel Xeon).", "rev-vdW-DF2 single point, with a search for lower electronic states, in the DFT code, 2 runs (142 atoms): 32 to 35 s each on one H200.", "RPBE+D4 single point, with a search for lower electronic states, in the DFT code, 2 runs (142 atoms): 26 to 31 s each on one H200.", "r²SCAN+rVV10 relaxation (142 atoms): 42 s on one H200.", "r²SCAN+rVV10 relaxation, 5 runs (142 to 143 atoms): 271 to 3,540 s each on 16 vCPUs (AMD EPYC, Intel Xeon).", "r²SCAN+rVV10 single point, with a search for lower electronic states, in the DFT code (142 atoms): 64 s on one H200."]}